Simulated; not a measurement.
{"formula": "KCdScBr6", "space_group": "P-31c", "property": "electric field gradients and quadrupole couplings", "method": {"name": "r²SCAN+rVV10", "program": "dft", "known_error": "In our tests on 74 crystals, 83 quadrupole couplings of various elements lay typically 10% from the measured ones, and within 25% four times in five, though small ones can be far off."}, "notes": ["The gradients are for atoms at rest. Vzz is the tensor's principal value of largest size. A coupling is the size of eQVzz/h, for the isotope's tabulated quadrupole moment Q (Stone, IAEA, INDC(NDS)-0833, 2021).", "The remaining notes are on the crystal's structure and ground state.", "The gap of a halide in r²SCAN+rVV10 is typically 25 to 35% too narrow, by our tests."], "structure": {"cell": {"a": 7.017, "c": 13.803}, "sites": [["K", "2b", 0, 0, 0], ["Cd", "2c", "1/3", "2/3", 0.25], ["Sc", "2d", "2/3", "1/3", 0.25], ["Br", "12i", 0.0124, 0.3771, 0.637]], "relaxed_in": "r²SCAN+rVV10", "starting_structure": "a calculated one from the Alexandria database"}, "values": {"sites": {"K": {"Vzz_1e21_V_per_m2": -0.37, "asymmetry": 0.0, "isotope": "39K", "quadrupole_coupling_size_MHz": 0.544, "highest_NQR_line_MHz": 0.272}, "Cd": {"Vzz_1e21_V_per_m2": 0.24, "asymmetry": 0.0}, "Sc": {"Vzz_1e21_V_per_m2": -0.26, "asymmetry": 0.0, "isotope": "45Sc", "quadrupole_coupling_size_MHz": 1.38, "highest_NQR_line_MHz": 0.296}, "Br": {"Vzz_1e21_V_per_m2": -13.8, "asymmetry": 0.41, "Vzz_axis": "at 87° to its shortest bond (to Sc)", "isotope": "79Br", "quadrupole_coupling_size_MHz": 103, "highest_NQR_line_MHz": 52.8}}}, "ground_state": {"method": "r²SCAN+rVV10", "program": "dft", "energy_above_hull_meV_per_atom": 25, "magnetic_order": "none"}, "notes_on_the_results": {"notes": ["By Löwdin's projections, Br's p orbital along the axis of Vzz holds 1.92 electrons, and the two across it 1.82 each on average. These counts move charge from anions to cations, so they compare only between sites with like neighbours, and to about 0.03 electron. In our tests an imbalance of under 0.2 electron followed the gradient poorly."]}, "run_times": {"this_property": ["r²SCAN+rVV10 single point with electric field gradients (18 atoms, 75 k-points): 19 s on 16 vCPUs (Intel Xeon).", "r²SCAN+rVV10 single point (18 atoms, 75 k-points): 23 s on 16 vCPUs (Intel Xeon).", "Together these used 11 vCPU-minutes."]}}